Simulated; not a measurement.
{"formula": "C15H22O2", "space_group": "C2", "property": "band gap", "method": {"name": "HSE06, without phonons or spin–orbit coupling, but for the values that name the coupling", "program": "dft", "known_error": "In our tests on crystals of molecules or rare-gas atoms, HSE06's gap was 2 to 4.6 eV narrower than our G₀W₀'s and 3.8 narrower than one measured band gap, though 0.3 above one edge of absorption."}, "notes": ["Coordinates of k are in the reciprocal axes of the conventional cell."], "values": {"band_gap_eV": 4.49, "gap_type": "indirect", "valence_top_at": "Γ", "conduction_bottom_at": "zone-boundary point k = (1, 0, 0)", "least_direct_gap_eV": 4.52, "least_direct_gap_at": "zone-boundary point k = (1, 0, 0)", "band_gap_with_spin_orbit_eV": 4.49}, "structure": {"cell": {"a": 18.159, "b": 9.174, "c": 7.635, "beta": 98.97}, "sites": [["C", "4c", 0.018, 0, 0.2308], ["C", "4c", 0.034, 0.7507, 0.7257], ["C", "4c", 0.0373, 0.9133, 0.7297], ["C", "4c", 0.0718, 0.4409, 0.1721], ["C", "4c", 0.0896, 0.9514, 0.1862], ["C", "4c", 0.1085, 0.9785, 0.6934], ["C", "4c", 0.1104, 0.3965, 0.4957], ["C", "4c", 0.1241, 0.4547, 0.3415], ["C", "4c", 0.1436, 0.0724, 0.1605], ["C", "4c", 0.1626, 0.4037, 0.661], ["C", "4c", 0.1945, 0.5366, 0.3335], ["C", "4c", 0.2243, 0.0265, 0.1599], ["C", "4c", 0.2302, 0.5942, 0.5133], ["C", "4c", 0.2334, 0.6512, 0.911], ["C", "4c", 0.238, 0.4757, 0.6558], ["H", "4c", 0.0095, 0.1173, 0.2322], ["H", "4c", 0.0211, 0.7105, 0.3296], ["H", "4c", 0.0209, 0.3821, 0.187], ["H", "4c", 0.0461, 0.7097, 0.8619], ["H", "4c", 0.0572, 0.5499, 0.12], ["H", "4c", 0.0757, 0.7059, 0.6523], ["H", "4c", 0.059, 0.3375, 0.5019], ["H", "4c", 0.0994, 0.3873, 0.0717], ["H", "4c", 0.1085, 0.0973, 0.6963], ["H", "4c", 0.1211, 0.9403, 0.5653], ["H", "4c", 0.1216, 0.1232, 0.0325], ["H", "4c", 0.1539, 0.9389, 0.7939], ["H", "4c", 0.1395, 0.1585, 0.258], ["H", "4c", 0.1827, 0.6257, 0.2385], ["H", "4c", 0.1754, 0.6223, 0.9158], ["H", "4c", 0.1952, 0.6826, 0.5512], ["H", "4c", 0.2244, 0.9327, 0.0717], ["H", "4c", 0.2328, 0.4629, 0.2782], ["H", "4c", 0.2155, 0.1421, 0.4968], ["H", "4c", 0.2276, 0.8875, 0.3868], ["H", "4c", 0.2339, 0.7485, 0.8285], ["H", "4c", 0.2401, 0.1821, 0.9562], ["O", "4c", 0.1056, 0.8229, 0.166], ["O", "4c", 0.147, 0.3481, 0.7972]], "relaxed_in": "r²SCAN+rVV10", "starting_structure": "a measured one from the Crystallography Open Database"}, "ground_state": {"method": "r²SCAN+rVV10", "program": "dft", "energy_above_hull_meV_per_atom": 124, "band_gap_eV": 3.23, "magnetic_order": "none"}, "notes_on_the_results": {"notes": ["Spin–orbit coupling doesn't change the gap in r²SCAN on this structure, and so is taken not to change HSE06's.", "The remaining notes are on the crystal's structure and ground state.", "Its volume ends 10% smaller than in the measured structure from which it began. The calculation leaves out thermal and zero-point expansion."]}, "run_times": {"this_property": ["HSE06 single point with band energies (78 atoms, 9 k-points, bands at 5 k-points): 21 s on 16 vCPUs (AMD EPYC).", "r²SCAN single point, 2 runs (78 atoms): 8 s (24 k-points) and 13 s (64 k-points) on 16 vCPUs (AMD EPYC).", "r²SCAN single point with band energies, 2 runs (78 atoms, 24 k-points): 11 s (bands at 16 k-points) and 20 s (bands at 47 k-points) on 16 vCPUs (AMD EPYC).", "r²SCAN+SOC single point with band energies (78 atoms, 24 k-points, with a search for the band edges over many further k-points): 75 s on 16 vCPUs (AMD EPYC).", "Together these used 39 vCPU-minutes.", "Of these, the runs added for a study of the band edges with spin–orbit coupling (methods run: r²SCAN, r²SCAN+SOC) used 34 vCPU-minutes.", "A calculation may also rest on runs that weren't added for it."]}}